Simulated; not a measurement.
{"series": "Core levels after adsorption of SiMe3(NHSiMe3) on metals with adsorbed O", "what_changes": "the metal, with its usual cover of O", "about": "These values are gathered from the members' own records, and the series may have further members that aren't given here. A pair of members is compared in the methods that have both. The methods disagree on it if two put it in opposite orders, each by more than any stated margin, and it's otherwise too close to tell if one is within that margin. Signs are counted likewise. A percentage is null where the mean size is within the margin. Agreement between methods doesn't show that they're right.", "quantities": [{"quantity": "Si 2p3/2 binding energy from the Fermi level, in eV", "methods_and_checks": ["Plane-wave PAW DFT in VASP 6.6.1, as the difference of total energies with and without a core hole, corrected on a surface for the hole's periodic images. Each functional takes the same structure, which r²SCAN+rVV10 in our DFT code relaxed, mostly from a learned potential's proposal. Each element's binding energies are tied to one measured line, so the functionals' agreement on their size shows little, and it's their changes between members that test them. The runs have a frozen core, and on our test molecules r²SCAN's 2p shifts of Al, Si, P and S were on average 6 to 7% larger than all-electron PySCF's, by up to 0.6 eV, and some metals' were off by as large a share or more. A small shift whose initial- and final-state parts nearly cancel can be off by a larger one. A member with unlike atoms of an element gives the sort that its note names. Unless the quantity names an element, that atom can be of another element from one member to the next, as the one that binds comes first. Outside metals each face has its own zero, its vacuum level, so a change of binding energy between faces includes that of their potentials, and spectra wouldn't show it as it stands. Members can differ in their site and coverage, and their own records have the known errors."], "members": [{"member": "Ru(0001), with a quarter layer of O in hcp hollows (2×2)", "note": "2p3/2 of Si in SiMe3(NHSiMe3), bonded to N and 3 C; its own record has a doubt; its sort is unchecked against measurements. With a hole in every cell the work function is under 2 eV, so the species probably draws too many electrons.", "r²SCAN": 100.49, "RPBE": 100.52, "PBEsol": 100.43}, {"member": "Ir(111), with a quarter layer of O in fcc hollows (2×2)", "note": "2p3/2 of Si in SiMe3(NHSiMe3), bonded to N and 3 C; its sort is unchecked against measurements", "r²SCAN": 99.79, "RPBE": 99.84, "PBEsol": 99.73}], "agreement": {"margin": 0.1, "all methods": {"on_each_member's_sign": {"agree": 2, "disagree": 0}, "on_each_pair's_order": {"agree": 1, "disagree": 0}}, "RPBE against r²SCAN": {"on_each_member's_sign": {"agree": 2, "disagree": 0}, "on_each_pair's_order": {"agree": 1, "disagree": 0}, "mean_difference": 0.04, "mean_absolute_difference_as_percent_of_the_mean_size": 0.0, "mean_absolute_difference_in_changes_between_members_as_percent_of_their_mean_size": 2.9}, "PBEsol against r²SCAN": {"on_each_member's_sign": {"agree": 2, "disagree": 0}, "on_each_pair's_order": {"agree": 1, "disagree": 0}, "mean_difference": -0.06, "mean_absolute_difference_as_percent_of_the_mean_size": 0.1, "mean_absolute_difference_in_changes_between_members_as_percent_of_their_mean_size": 0.0}}}, {"quantity": "shift from free SiMe3(NHSiMe3)'s Si bonded to N and 3 C, in eV", "methods_and_checks": ["Plane-wave PAW DFT in VASP 6.6.1, as the difference of total energies with and without a core hole, corrected on a surface for the hole's periodic images. Each functional takes the same structure, which r²SCAN+rVV10 in our DFT code relaxed, mostly from a learned potential's proposal. Each element's binding energies are tied to one measured line, so the functionals' agreement on their size shows little, and it's their changes between members that test them. The runs have a frozen core, and on our test molecules r²SCAN's 2p shifts of Al, Si, P and S were on average 6 to 7% larger than all-electron PySCF's, by up to 0.6 eV, and some metals' were off by as large a share or more. A small shift whose initial- and final-state parts nearly cancel can be off by a larger one. A member with unlike atoms of an element gives the sort that its note names. Unless the quantity names an element, that atom can be of another element from one member to the next, as the one that binds comes first. Outside metals each face has its own zero, its vacuum level, so a change of binding energy between faces includes that of their potentials, and spectra wouldn't show it as it stands. Members can differ in their site and coverage, and their own records have the known errors."], "members": [{"member": "Ru(0001), with a quarter layer of O in hcp hollows (2×2)", "note": "2p3/2 of Si in SiMe3(NHSiMe3), bonded to N and 3 C; counted from free SiMe3(NHSiMe3)'s Si bonded to N and 3 C; its own record has a doubt; its sort is unchecked against measurements. With a hole in every cell the work function is under 2 eV, so the species probably draws too many electrons.", "r²SCAN": -0.19, "RPBE": -0.26, "PBEsol": -0.15}, {"member": "Ir(111), with a quarter layer of O in fcc hollows (2×2)", "note": "2p3/2 of Si in SiMe3(NHSiMe3), bonded to N and 3 C; counted from free SiMe3(NHSiMe3)'s Si bonded to N and 3 C; its sort is unchecked against measurements", "r²SCAN": -0.4, "RPBE": -0.5, "PBEsol": -0.42}], "agreement": {"margin": 0.1, "all methods": {"on_each_member's_sign": {"agree": 2, "disagree": 0}, "on_each_pair's_order": {"agree": 1, "disagree": 0}}, "RPBE against r²SCAN": {"on_each_member's_sign": {"agree": 2, "disagree": 0}, "on_each_pair's_order": {"agree": 1, "disagree": 0}, "mean_difference": -0.085, "mean_absolute_difference_as_percent_of_the_mean_size": 28.8, "mean_absolute_difference_in_changes_between_members_as_percent_of_their_mean_size": 14.3}, "PBEsol against r²SCAN": {"on_each_member's_sign": {"agree": 2, "disagree": 0}, "on_each_pair's_order": {"agree": 1, "disagree": 0}, "mean_difference": 0.01, "mean_absolute_difference_as_percent_of_the_mean_size": 10.2, "mean_absolute_difference_in_changes_between_members_as_percent_of_their_mean_size": 28.6}}}, {"quantity": "N 1s binding energy from the Fermi level, in eV", "methods_and_checks": ["Plane-wave PAW DFT in VASP 6.6.1, as the difference of total energies with and without a core hole, corrected on a surface for the hole's periodic images. Each functional takes the same structure, which r²SCAN+rVV10 in our DFT code relaxed, mostly from a learned potential's proposal. Each element's binding energies are tied to one measured line, so the functionals' agreement on their size shows little, and it's their changes between members that test them. The runs have a frozen core, and on our test molecules r²SCAN's 2p shifts of Al, Si, P and S were on average 6 to 7% larger than all-electron PySCF's, by up to 0.6 eV, and some metals' were off by as large a share or more. A small shift whose initial- and final-state parts nearly cancel can be off by a larger one. A member with unlike atoms of an element gives the sort that its note names. Unless the quantity names an element, that atom can be of another element from one member to the next, as the one that binds comes first. Outside metals each face has its own zero, its vacuum level, so a change of binding energy between faces includes that of their potentials, and spectra wouldn't show it as it stands. Members can differ in their site and coverage, and their own records have the known errors."], "members": [{"member": "Ru(0001), with a quarter layer of O in hcp hollows (2×2)", "note": "1s of N in SiMe3(NHSiMe3), bonded to H and 2 Si; its sort is unchecked against measurements", "r²SCAN": 397.51, "RPBE": 397.54, "PBEsol": 397.54}, {"member": "Ir(111), with a quarter layer of O in fcc hollows (2×2)", "note": "1s of N in SiMe3(NHSiMe3), bonded to H and 2 Si; its sort is unchecked against measurements", "r²SCAN": 396.83, "RPBE": 396.9, "PBEsol": 396.9}], "agreement": {"margin": 0.1, "all methods": {"on_each_member's_sign": {"agree": 2, "disagree": 0}, "on_each_pair's_order": {"agree": 1, "disagree": 0}}, "RPBE against r²SCAN": {"on_each_member's_sign": {"agree": 2, "disagree": 0}, "on_each_pair's_order": {"agree": 1, "disagree": 0}, "mean_difference": 0.05, "mean_absolute_difference_as_percent_of_the_mean_size": 0.0, "mean_absolute_difference_in_changes_between_members_as_percent_of_their_mean_size": 5.9}, "PBEsol against r²SCAN": {"on_each_member's_sign": {"agree": 2, "disagree": 0}, "on_each_pair's_order": {"agree": 1, "disagree": 0}, "mean_difference": 0.05, "mean_absolute_difference_as_percent_of_the_mean_size": 0.0, "mean_absolute_difference_in_changes_between_members_as_percent_of_their_mean_size": 5.9}}}, {"quantity": "shift from free SiMe3(NHSiMe3)'s N bonded to H and 2 Si, in eV", "methods_and_checks": ["Plane-wave PAW DFT in VASP 6.6.1, as the difference of total energies with and without a core hole, corrected on a surface for the hole's periodic images. Each functional takes the same structure, which r²SCAN+rVV10 in our DFT code relaxed, mostly from a learned potential's proposal. Each element's binding energies are tied to one measured line, so the functionals' agreement on their size shows little, and it's their changes between members that test them. The runs have a frozen core, and on our test molecules r²SCAN's 2p shifts of Al, Si, P and S were on average 6 to 7% larger than all-electron PySCF's, by up to 0.6 eV, and some metals' were off by as large a share or more. A small shift whose initial- and final-state parts nearly cancel can be off by a larger one. A member with unlike atoms of an element gives the sort that its note names. Unless the quantity names an element, that atom can be of another element from one member to the next, as the one that binds comes first. Outside metals each face has its own zero, its vacuum level, so a change of binding energy between faces includes that of their potentials, and spectra wouldn't show it as it stands. Members can differ in their site and coverage, and their own records have the known errors."], "members": [{"member": "Ru(0001), with a quarter layer of O in hcp hollows (2×2)", "note": "1s of N in SiMe3(NHSiMe3), bonded to H and 2 Si; counted from free SiMe3(NHSiMe3)'s N bonded to H and 2 Si; its sort is unchecked against measurements", "r²SCAN": -0.39, "RPBE": -0.46, "PBEsol": -0.35}, {"member": "Ir(111), with a quarter layer of O in fcc hollows (2×2)", "note": "1s of N in SiMe3(NHSiMe3), bonded to H and 2 Si; counted from free SiMe3(NHSiMe3)'s N bonded to H and 2 Si; its sort is unchecked against measurements", "r²SCAN": -0.57, "RPBE": -0.65, "PBEsol": -0.56}], "agreement": {"margin": 0.1, "all methods": {"on_each_member's_sign": {"agree": 2, "disagree": 0}, "on_each_pair's_order": {"agree": 1, "disagree": 0}}, "RPBE against r²SCAN": {"on_each_member's_sign": {"agree": 2, "disagree": 0}, "on_each_pair's_order": {"agree": 1, "disagree": 0}, "mean_difference": -0.075, "mean_absolute_difference_as_percent_of_the_mean_size": 15.6, "mean_absolute_difference_in_changes_between_members_as_percent_of_their_mean_size": 5.6}, "PBEsol against r²SCAN": {"on_each_member's_sign": {"agree": 2, "disagree": 0}, "on_each_pair's_order": {"agree": 1, "disagree": 0}, "mean_difference": 0.025, "mean_absolute_difference_as_percent_of_the_mean_size": 5.2, "mean_absolute_difference_in_changes_between_members_as_percent_of_their_mean_size": 16.7}}}, {"quantity": "C 1s binding energy from the Fermi level, in eV", "methods_and_checks": ["Plane-wave PAW DFT in VASP 6.6.1, as the difference of total energies with and without a core hole, corrected on a surface for the hole's periodic images. Each functional takes the same structure, which r²SCAN+rVV10 in our DFT code relaxed, mostly from a learned potential's proposal. Each element's binding energies are tied to one measured line, so the functionals' agreement on their size shows little, and it's their changes between members that test them. The runs have a frozen core, and on our test molecules r²SCAN's 2p shifts of Al, Si, P and S were on average 6 to 7% larger than all-electron PySCF's, by up to 0.6 eV, and some metals' were off by as large a share or more. A small shift whose initial- and final-state parts nearly cancel can be off by a larger one. A member with unlike atoms of an element gives the sort that its note names. Unless the quantity names an element, that atom can be of another element from one member to the next, as the one that binds comes first. Outside metals each face has its own zero, its vacuum level, so a change of binding energy between faces includes that of their potentials, and spectra wouldn't show it as it stands. Members can differ in their site and coverage, and their own records have the known errors."], "members": [{"member": "Ru(0001), with a quarter layer of O in hcp hollows (2×2)", "note": "1s of C in SiMe3(NHSiMe3), bonded to 3 H and Si; the mean of 4 at 284.09 and 2 at 283.52 in r²SCAN; its own record has a doubt; its sort is unchecked against measurements. With a hole in every cell the work function is under 2 eV, so the species probably draws too many electrons.", "r²SCAN": 283.9, "RPBE": 284.0, "PBEsol": 283.9}, {"member": "Ir(111), with a quarter layer of O in fcc hollows (2×2)", "note": "1s of C in SiMe3(NHSiMe3), bonded to 3 H and Si; the mean of 5 at 283.50 and 1 at 282.97 in r²SCAN; its sort is unchecked against measurements", "r²SCAN": 283.42, "RPBE": 283.54, "PBEsol": 283.44}], "agreement": {"margin": 0.1, "all methods": {"on_each_member's_sign": {"agree": 2, "disagree": 0}, "on_each_pair's_order": {"agree": 1, "disagree": 0}}, "RPBE against r²SCAN": {"on_each_member's_sign": {"agree": 2, "disagree": 0}, "on_each_pair's_order": {"agree": 1, "disagree": 0}, "mean_difference": 0.11, "mean_absolute_difference_as_percent_of_the_mean_size": 0.0, "mean_absolute_difference_in_changes_between_members_as_percent_of_their_mean_size": 4.2}, "PBEsol against r²SCAN": {"on_each_member's_sign": {"agree": 2, "disagree": 0}, "on_each_pair's_order": {"agree": 1, "disagree": 0}, "mean_difference": 0.01, "mean_absolute_difference_as_percent_of_the_mean_size": 0.0, "mean_absolute_difference_in_changes_between_members_as_percent_of_their_mean_size": 4.2}}}, {"quantity": "shift from free SiMe3(NHSiMe3)'s C bonded to 3 H and Si, in eV", "methods_and_checks": ["Plane-wave PAW DFT in VASP 6.6.1, as the difference of total energies with and without a core hole, corrected on a surface for the hole's periodic images. Each functional takes the same structure, which r²SCAN+rVV10 in our DFT code relaxed, mostly from a learned potential's proposal. Each element's binding energies are tied to one measured line, so the functionals' agreement on their size shows little, and it's their changes between members that test them. The runs have a frozen core, and on our test molecules r²SCAN's 2p shifts of Al, Si, P and S were on average 6 to 7% larger than all-electron PySCF's, by up to 0.6 eV, and some metals' were off by as large a share or more. A small shift whose initial- and final-state parts nearly cancel can be off by a larger one. A member with unlike atoms of an element gives the sort that its note names. Unless the quantity names an element, that atom can be of another element from one member to the next, as the one that binds comes first. Outside metals each face has its own zero, its vacuum level, so a change of binding energy between faces includes that of their potentials, and spectra wouldn't show it as it stands. Members can differ in their site and coverage, and their own records have the known errors."], "members": [{"member": "Ru(0001), with a quarter layer of O in hcp hollows (2×2)", "note": "1s of C in SiMe3(NHSiMe3), bonded to 3 H and Si; the mean of 4 at -0.29 and 2 at -0.86 in r²SCAN; counted from free SiMe3(NHSiMe3)'s C bonded to 3 H and Si; its own record has a doubt; its sort is unchecked against measurements. With a hole in every cell the work function is under 2 eV, so the species probably draws too many electrons.", "r²SCAN": -0.48, "RPBE": -0.53, "PBEsol": -0.44}, {"member": "Ir(111), with a quarter layer of O in fcc hollows (2×2)", "note": "1s of C in SiMe3(NHSiMe3), bonded to 3 H and Si; the mean of 5 at -0.39 and 1 at -0.82 in r²SCAN; counted from free SiMe3(NHSiMe3)'s C bonded to 3 H and Si and free SiMe3(NHSiMe3)'s C bonded to 3 H and Si (the one at 289.50 eV in r²SCAN, 1.87 Å from its heavy neighbour); its sort is unchecked against measurements", "r²SCAN": -0.46, "RPBE": -0.55, "PBEsol": -0.47}], "agreement": {"margin": 0.1, "all methods": {"on_each_member's_sign": {"agree": 2, "disagree": 0}, "on_each_pair's_order": {"agree": 0, "disagree": 0, "too_close_to_tell": 1}}, "RPBE against r²SCAN": {"on_each_member's_sign": {"agree": 2, "disagree": 0}, "on_each_pair's_order": {"agree": 0, "disagree": 0, "too_close_to_tell": 1}, "mean_difference": -0.07, "mean_absolute_difference_as_percent_of_the_mean_size": 14.9, "mean_absolute_difference_in_changes_between_members_as_percent_of_their_mean_size": null}, "PBEsol against r²SCAN": {"on_each_member's_sign": {"agree": 2, "disagree": 0}, "on_each_pair's_order": {"agree": 0, "disagree": 0, "too_close_to_tell": 1}, "mean_difference": 0.015, "mean_absolute_difference_as_percent_of_the_mean_size": 5.3, "mean_absolute_difference_in_changes_between_members_as_percent_of_their_mean_size": null}}}, {"quantity": "shift from the substrate's own line, of a surface atom that the species has changed, in eV", "methods_and_checks": ["Plane-wave PAW DFT in VASP 6.6.1, as the difference of total energies with and without a core hole, corrected on a surface for the hole's periodic images. Each functional takes the same structure, which r²SCAN+rVV10 in our DFT code relaxed, mostly from a learned potential's proposal. Each element's binding energies are tied to one measured line, so the functionals' agreement on their size shows little, and it's their changes between members that test them. The runs have a frozen core, and on our test molecules r²SCAN's 2p shifts of Al, Si, P and S were on average 6 to 7% larger than all-electron PySCF's, by up to 0.6 eV, and some metals' were off by as large a share or more. A small shift whose initial- and final-state parts nearly cancel can be off by a larger one. A member with unlike atoms of an element gives the sort that its note names. Unless the quantity names an element, that atom can be of another element from one member to the next, as the one that binds comes first. Outside metals each face has its own zero, its vacuum level, so a change of binding energy between faces includes that of their potentials, and spectra wouldn't show it as it stands. Members can differ in their site and coverage, and their own records have the known errors."], "members": [{"member": "Ru(0001), with a quarter layer of O in hcp hollows (2×2)", "note": "3d5/2 of surface Ru bonded to H and 9 Ru; its sort is unchecked against measurements", "r²SCAN": -0.42, "RPBE": -0.4, "PBEsol": -0.36}, {"member": "Ir(111), with a quarter layer of O in fcc hollows (2×2)", "note": "4f7/2 of surface Ir bonded to H and 9 Ir; its sort is unchecked against measurements", "r²SCAN": -0.52, "RPBE": -0.52, "PBEsol": -0.49}], "agreement": {"margin": 0.1, "all methods": {"on_each_member's_sign": {"agree": 2, "disagree": 0}, "on_each_pair's_order": {"agree": 0, "disagree": 0, "too_close_to_tell": 1}}, "RPBE against r²SCAN": {"on_each_member's_sign": {"agree": 2, "disagree": 0}, "on_each_pair's_order": {"agree": 0, "disagree": 0, "too_close_to_tell": 1}, "mean_difference": 0.01, "mean_absolute_difference_as_percent_of_the_mean_size": 2.1, "mean_absolute_difference_in_changes_between_members_as_percent_of_their_mean_size": 20.0}, "PBEsol against r²SCAN": {"on_each_member's_sign": {"agree": 2, "disagree": 0}, "on_each_pair's_order": {"agree": 0, "disagree": 0, "too_close_to_tell": 1}, "mean_difference": 0.045, "mean_absolute_difference_as_percent_of_the_mean_size": 9.6, "mean_absolute_difference_in_changes_between_members_as_percent_of_their_mean_size": 30.0}}}]}